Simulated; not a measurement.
{"material": "amorphous Sb₃₇Ge₂₃Te₄₀", "family": "selector and phase-change alloys", "design": {"base": "Te", "second": "Sb", "second_percent": 37, "third": "Ge", "third_percent": 23, "fourth": null, "fourth_percent": 0}, "nominal_atomic_percent": {"Ge": 23.0, "Sb": 37.0, "Te": 40.0}, "method": "One cell of this glass, which learned potentials quenched from the melt and DFT then relaxed. One cell's values scatter about the glass's. The melts were cooled under a load, which was chosen to bring six trial glasses near their measured densities. So fast a quench leaves more disorder than a real glass has, and the composition may really crystallise or unmix. The cells were relaxed in r²SCAN+rVV10 at one k-point, without spin, first by VASP and then more tightly by our DFT code, which moved this cell's atoms by up to 0.03 Å. The density, the neighbours, the spectrum and HSE06's levels are our DFT code's, of the cells as it left them. The moduli, the formation energy and any dielectric constant are VASP's, of the cells as VASP had left them. A cell counts as relaxed if no force is over 0.15 eV/Å. A learned potential proposes how the ions follow a strain or a field, and directions in which it slides are pinned. That can leave one cell's modulus a fifth too high. The moduli are Voigt's averages, an upper bound. Neighbours are counted within 0.4 Å of the sum of their covalent radii but not across four-membered rings, and their means are over the atoms. The mean bond length averages each kind of bond's median. The formation energy is from the elements' crystals and molecules, whose runs had their own cutoff and k-meshes, with no correction. The electrons' responses are plain r²SCAN's. The spectrum is our DFT code's, of independent electrons on a 2×2×2 mesh, with the empty bands raised by HSE06's shift. Tauc's line is fitted where α is 100,000 to 400,000 per cm. The index is at 1550 nm, from that spectrum alone. The index leaves out the defects' absorption, below the Tauc gap or under 0.25 eV in r²SCAN. A nearly gapless cell's index can be a fifth from the others'. In plain r²SCAN this cell's gap is 0.31 eV at Γ, but 0.14 eV on the spectrum's mesh, so a gap at Γ overstates its band gap.", "check_against_measurements": {"summary": "Against measurements on chalcogenide films and glasses, this method's mean error, and its root-mean-square error in a change, were: density 3% low and 4% (32 cases, and 1 with no value); Young's modulus 14% low and 20% (32 cases); index 7% high and 11% (18 cases); dielectric constant κ 4% high and 24% (8 cases, and 2 with no value); Tauc gap 22% low and 29% (27 cases). Over amorphous materials of all sorts, they were 1% high and 2% for 50 bond lengths, and 1% high and 13% for 53 coordination numbers. Between like materials the Tauc gap did no better than predicting no change. There were too few cases to judge dielectric constant κ. No formation energy or thermal conductivity was compared. The check didn't have our DFT code's relaxation, spectra and levels, so the errors with those are untested.", "properties": {"density": {"bar": "met", "least_change_taken_as_resolved": "10%"}, "Young's modulus": {"bar": "missed, with an error in a change of 20%, against a bar of 13% and 44% for predicting no change", "least_change_taken_as_resolved": "22%"}, "refractive index": {"bar": "missed, with an error in a change of 11%, against a bar of 3.5% and 22% for predicting no change", "least_change_taken_as_resolved": "13%"}, "mean bond length": {"bar": "missed, with an error in a change of 2.7% among films, against a bar of 2% and 22% for predicting no change", "least_change_taken_as_resolved": "4%"}, "mean coordination number": {"bar": "missed, with an error in a change of 13% (15% among films), against a bar of 10% and 69% for predicting no change", "least_change_taken_as_resolved": "17%"}}, "failed": {"Tauc gap, between like materials": "an error in a change of 29%, against a bar of 9% and 24% for predicting no change"}}, "atoms_in_the_cell": {"Ge": 23, "Sb": 38, "Te": 41}, "density_g_per_cm3": 5.808, "youngs_modulus_gpa": null, "mean_coordination": 2.902, "mean_bond_length_angstrom": 2.778, "formation_energy_ev_per_atom": 0.072, "refractive_index": 5.276, "tauc_gap_ev": 0.422, "bulk_modulus_gpa": null, "shear_modulus_gpa": null, "hse06_gap_between_levels_at_gamma_ev": 0.495, "failures": ["It gave no response to a field. As VASP had left it, its gap in r²SCAN is under 0.25 eV, which is too narrow for a finite field."], "structure_from_the_learned_potential": {"cubic_cell_side_angstrom": 14.721, "positions_angstrom": {"Ge": [[7.172, 1.297, 9.183], [3.955, 13.651, 11.018], [6.195, 10.544, 7.336], [10.767, 2.808, 2.922], [8.535, 13.497, 6.46], [9.72, 9.355, 13.529], [13.3, 2.148, 0.337], [7.728, 2.353, 5.299], [7.516, 4.121, 7.124], [13.977, 1.366, 2.542], [5.188, 10.787, 3.564], [0.77, 2.731, 14.014], [3.42, 11.365, 0.343], [9.047, 7.109, 9.984], [6.058, 6.579, 13.446], [1.016, 7.033, 3.49], [1.634, 1.864, 2.942], [12.528, 5.885, 2.14], [3.91, 2.548, 6.067], [6.215, 0.116, 11.139], [13.012, 12.076, 2.29], [11.82, 0.48, 13.941], [14.047, 1.76, 10.525]], "Sb": [[10.838, 10.389, 7.5], [8.77, 12.257, 4.093], [3.356, 9.006, 11.9], [9.858, 1.645, 9.227], [10.159, 6.756, 14.022], [2.483, 7.338, 14.074], [11.84, 5.895, 4.758], [10.659, 13.317, 10.106], [10.976, 13.221, 0.825], [10.424, 0.612, 6.551], [11.376, 3.975, 0.617], [0.563, 8.268, 10.104], [12.902, 14.189, 4.014], [2.034, 2.323, 10.443], [10.698, 8.484, 3.764], [3.698, 6.896, 8.853], [8.571, 7.119, 1.793], [2.987, 0.105, 4.362], [8.497, 11.771, 8.41], [9.462, 1.603, 13.162], [0.488, 14.298, 5.812], [2.353, 11.644, 8.328], [7.543, 13.2, 0.613], [2.355, 12.727, 2.373], [12.857, 7.611, 8.537], [11.396, 11.057, 4.756], [12.639, 3.912, 11.31], [5.948, 9.302, 13.323], [4.199, 0.744, 14.647], [0.542, 4.713, 12.142], [9.784, 0.351, 2.786], [4.119, 5.421, 6.332], [2.324, 10.498, 4.296], [13.306, 4.578, 8.541], [12.335, 8.444, 1.438], [11.532, 10.503, 10.587], [7.825, 1.38, 0.88], [6.822, 6.45, 6.035]], "Te": [[2.986, 0.208, 8.779], [9.044, 4.513, 3.827], [5.244, 12.655, 13.683], [1.419, 4.53, 8.528], [13.36, 1.678, 8.036], [7.378, 9.775, 4.737], [0.123, 13.298, 0.78], [6.155, 5.708, 1.133], [11.623, 7.157, 11.027], [5.745, 2.158, 12.716], [1.864, 0.459, 12.982], [6.352, 0.18, 6.901], [5.864, 13.353, 3.005], [4.635, 9.23, 1.265], [3.574, 6.956, 4.006], [12.859, 2.95, 4.477], [8.4, 9.689, 11.256], [0.398, 9.194, 2.142], [9.863, 7.733, 7.188], [9.832, 4.416, 8.361], [12.212, 13.339, 7.69], [8.419, 9.941, 0.991], [3.866, 5.348, 12.53], [11.893, 10.803, 13.391], [8.437, 13.757, 12.292], [14.367, 6.941, 5.686], [0.256, 5.181, 1.842], [5.5, 2.993, 3.932], [5.936, 3.609, 9.186], [2.119, 8.851, 7.509], [1.49, 3.307, 5.066], [4.804, 11.332, 9.883], [14.423, 10.955, 10.305], [2.838, 3.227, 0.977], [13.146, 14.261, 11.802], [8.181, 5.501, 12.332], [4.064, 12.182, 6.051], [0.144, 11.462, 5.938], [6.412, 7.925, 8.451], [14.518, 7.311, 13.066], [1.726, 11.023, 13.121]]}}, "structure_relaxed_by_dft": {"cubic_cell_side_angstrom": 14.883, "positions_angstrom": {"Ge": [[7.246, 1.395, 9.175], [4.152, 13.766, 11.035], [6.322, 10.847, 7.396], [10.943, 2.972, 2.987], [8.674, 13.719, 6.554], [9.646, 9.478, 13.663], [13.45, 2.157, 0.434], [7.837, 2.462, 5.395], [7.641, 4.277, 7.197], [14.103, 1.476, 2.712], [5.231, 11.32, 3.468], [0.736, 2.745, 14.157], [3.478, 11.636, 0.39], [9.035, 7.052, 10.151], [6.036, 6.682, 13.66], [0.998, 6.999, 3.568], [1.668, 1.789, 2.964], [12.664, 5.992, 2.23], [4.1, 2.748, 6.17], [6.381, 0.139, 11.156], [13.196, 12.284, 2.194], [11.954, 0.497, 14.162], [14.321, 1.599, 10.807]], "Sb": [[10.824, 10.429, 7.572], [8.93, 12.397, 4.189], [3.316, 9.076, 12.197], [9.958, 1.65, 9.216], [10.139, 6.924, 14.368], [2.494, 7.32, 14.317], [11.855, 6.159, 4.863], [11.048, 13.325, 10.127], [11.071, 13.556, 1.017], [10.59, 0.692, 6.565], [11.587, 4.076, 0.651], [0.484, 8.225, 10.373], [13.161, 14.301, 4.004], [2.149, 2.147, 10.575], [10.851, 8.619, 3.635], [3.581, 6.805, 8.736], [8.452, 7.315, 1.915], [3.059, 14.724, 4.08], [8.66, 12.053, 8.608], [9.666, 1.63, 13.204], [0.615, 14.455, 5.771], [2.336, 11.626, 8.502], [7.778, 13.476, 0.506], [2.062, 12.621, 2.466], [13.016, 7.52, 8.845], [11.457, 11.123, 4.868], [12.818, 3.804, 11.342], [5.894, 9.393, 13.536], [4.37, 0.88, 14.728], [0.516, 4.661, 12.175], [9.836, 0.565, 2.838], [4.336, 5.537, 6.224], [2.174, 10.465, 4.549], [13.498, 4.492, 8.551], [12.618, 8.551, 1.405], [11.714, 10.533, 10.687], [8.057, 1.5, 0.766], [7.08, 6.697, 6.147]], "Te": [[2.959, 0.083, 8.822], [9.162, 4.705, 3.767], [5.306, 12.962, 13.841], [1.496, 4.487, 8.636], [13.702, 1.488, 8.325], [7.317, 10.104, 4.655], [0.149, 13.548, 0.609], [6.155, 5.791, 1.181], [11.578, 7.007, 11.204], [5.789, 2.223, 12.655], [1.989, 0.524, 13.16], [6.45, 0.301, 6.859], [6.129, 13.806, 2.91], [4.579, 9.434, 1.298], [3.59, 6.979, 3.913], [13.003, 3.075, 4.602], [8.375, 9.554, 11.356], [0.463, 9.158, 2.13], [9.905, 7.756, 7.314], [10.015, 4.334, 8.35], [12.264, 13.384, 7.525], [8.299, 10.141, 0.941], [3.914, 5.444, 12.639], [11.724, 11.044, 13.509], [8.636, 13.991, 12.287], [14.503, 7.025, 5.743], [0.21, 5.169, 1.922], [5.607, 2.935, 3.949], [6.104, 3.761, 9.277], [1.943, 8.829, 7.631], [1.584, 3.068, 5.219], [4.856, 11.376, 9.969], [14.555, 10.926, 10.628], [2.78, 3.255, 0.982], [13.399, 14.25, 12.236], [8.29, 5.632, 12.689], [4.007, 12.039, 6.123], [0.121, 11.586, 6.139], [6.237, 8.276, 8.383], [14.665, 7.198, 13.282], [1.769, 11.177, 13.358]]}}, "structure_as_vasp_had_left_it": {"cubic_cell_side_angstrom": 14.891, "positions_angstrom": {"Ge": [[7.248, 1.395, 9.181], [4.149, 13.766, 11.05], [6.316, 10.845, 7.403], [10.947, 2.972, 2.986], [8.674, 13.729, 6.553], [9.658, 9.49, 13.677], [13.465, 2.16, 0.422], [7.842, 2.453, 5.401], [7.649, 4.272, 7.204], [14.115, 1.479, 2.706], [5.234, 11.327, 3.469], [0.747, 2.764, 14.161], [3.472, 11.637, 0.386], [9.039, 7.055, 10.164], [6.039, 6.691, 13.673], [0.995, 7.002, 3.578], [1.676, 1.787, 2.957], [12.672, 5.989, 2.228], [4.105, 2.739, 6.18], [6.381, 0.135, 11.164], [13.207, 12.284, 2.209], [11.96, 0.497, 14.166], [14.329, 1.598, 10.807]], "Sb": [[10.818, 10.437, 7.576], [8.932, 12.409, 4.18], [3.312, 9.076, 12.199], [9.966, 1.643, 9.23], [10.156, 6.931, 14.382], [2.491, 7.329, 14.337], [11.856, 6.151, 4.867], [11.054, 13.335, 10.135], [11.074, 13.56, 1.018], [10.594, 0.7, 6.565], [11.59, 4.074, 0.64], [0.486, 8.229, 10.372], [13.172, 14.316, 4.014], [2.153, 2.148, 10.569], [10.86, 8.621, 3.63], [3.597, 6.811, 8.748], [8.458, 7.324, 1.925], [3.082, 14.738, 4.085], [8.646, 12.065, 8.614], [9.673, 1.641, 13.207], [0.63, 14.488, 5.78], [2.322, 11.642, 8.51], [7.794, 13.483, 0.493], [2.066, 12.628, 2.475], [13.011, 7.529, 8.843], [11.47, 11.134, 4.866], [12.826, 3.81, 11.349], [5.899, 9.408, 13.541], [4.372, 0.877, 14.739], [0.526, 4.682, 12.167], [9.834, 0.562, 2.842], [4.344, 5.534, 6.228], [2.173, 10.468, 4.562], [13.503, 4.491, 8.549], [12.629, 8.551, 1.391], [11.719, 10.53, 10.687], [8.056, 1.507, 0.762], [7.099, 6.698, 6.15]], "Te": [[2.95, 0.071, 8.814], [9.166, 4.716, 3.764], [5.304, 12.965, 13.841], [1.5, 4.494, 8.644], [13.699, 1.486, 8.323], [7.32, 10.105, 4.662], [0.153, 13.561, 0.615], [6.157, 5.79, 1.187], [11.589, 7.011, 11.221], [5.795, 2.227, 12.664], [1.985, 0.53, 13.166], [6.447, 0.309, 6.856], [6.142, 13.816, 2.91], [4.576, 9.431, 1.297], [3.592, 6.983, 3.916], [13.007, 3.08, 4.608], [8.387, 9.569, 11.365], [0.465, 9.167, 2.138], [9.919, 7.744, 7.317], [10.023, 4.337, 8.37], [12.262, 13.383, 7.518], [8.296, 10.157, 0.94], [3.914, 5.45, 12.649], [11.742, 11.056, 13.519], [8.649, 13.998, 12.292], [14.507, 7.022, 5.757], [0.216, 5.169, 1.925], [5.611, 2.94, 3.949], [6.105, 3.765, 9.287], [1.947, 8.833, 7.636], [1.578, 3.05, 5.229], [4.851, 11.372, 9.979], [14.573, 10.938, 10.631], [2.798, 3.266, 0.985], [13.396, 14.246, 12.234], [8.295, 5.636, 12.7], [4.009, 12.06, 6.125], [0.116, 11.6, 6.152], [6.254, 8.264, 8.405], [14.664, 7.21, 13.291], [1.754, 11.18, 13.362]]}}, "notes_on_the_results": {"why_null": "Values of youngs_modulus_gpa, bulk_modulus_gpa and shear_modulus_gpa that aren't known to be sound are left out."}, "run_times": ["melt and quench on a learned NEP in LAMMPS, and an anneal on PET-MAD-S 1.6, 6 runs (97 to 102 atoms): 704 to 1,115 s each on 4 vCPUs (AMD EPYC, Intel Xeon).", "r²SCAN+rVV10 relaxation in our DFT code, 6 runs (97 to 102 atoms): 66 to 179 s each on 8 vCPUs (AMD EPYC).", "r²SCAN optical spectrum and HSE06 levels in our DFT code, 6 runs (97 to 102 atoms): 117 to 207 s each on 16 vCPUs (AMD EPYC, Intel Xeon)."]}